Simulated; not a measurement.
{"series": "Monolayers with OH₂ on the site of an anion", "what_changes": "the host", "about": "These values are gathered from the members' own records, and the series may have further members that aren't given here. A pair of members is compared in the methods that have both. The methods disagree on it if two put it in opposite orders, each by more than any stated margin, and it's otherwise too close to tell if one is within that margin. Signs are counted likewise. A percentage is null where the mean size is within the margin. Agreement between methods doesn't show that they're right.", "quantities": [{"quantity": "the neutral defect's formation energy, with every element from its own phase, in eV", "methods_and_checks": ["Plane-wave DFT, of single defects or pairs in free-standing monolayers, in cells of 72 to 252 sites at Γ, with no spin–orbit coupling. Each charge's lowest shape and spin was searched for, and charged cells are corrected to a lone defect. HSE06, r²SCAN+rVV10 and rev-vdW-DF2 are relaxed on their own lattices. The screened hybrid, whose exact exchange follows the sheet's screening, is a single point on HSE06's structure. X_Y is X on a site of Y, v a vacancy, ad an adatom and i an interstitial. The levels missed their lab check, by about 15% of the gap against 12 that were measured on substrates, and ordered those no better than chance. HSE06's type of doping was right in 24 of 26 cases. No formation energy was checked against a measurement."], "members": [{"member": "OH₂_S in MoS₂", "note": "At the charge 0 the same atoms were 1.7 eV lower as another defect, in HSE06, which isn't counted.", "HSE06": 0.69, "r²SCAN+rVV10": 0.4, "rev-vdW-DF2": 0.45}, {"member": "OH₂_Se in WSe₂", "note": "At the charge 0 the same atoms were 1.8 eV lower as another defect, in HSE06, which isn't counted.", "HSE06": 0.42, "r²SCAN+rVV10": 0.06, "rev-vdW-DF2": 0.05}, {"member": "OH₂_Se in MoSe₂", "note": "At the charge 0 the same atoms were 1.6 eV lower as another defect, in HSE06, which isn't counted.", "HSE06": 0.42, "r²SCAN+rVV10": 0.07, "rev-vdW-DF2": 0.07}, {"member": "OH₂_Te in MoTe₂", "note": "At the charge 0, r²SCAN+rVV10 has another shape or spin than HSE06, and rev-vdW-DF2 starts from that. At the charge 0 the same atoms were 1.1 eV lower as another defect, in HSE06, which isn't counted.", "HSE06": -0.29, "r²SCAN+rVV10": -0.7, "rev-vdW-DF2": -0.7}, {"member": "OH₂_N in h-BN", "note": "At the charge 0, r²SCAN+rVV10 has another shape or spin than HSE06, and rev-vdW-DF2 starts from that. At the charge 0 the same atoms were 0.3 eV lower as another defect, in HSE06, which isn't counted.", "HSE06": 1.77, "r²SCAN+rVV10": 1.46, "rev-vdW-DF2": 1.27}, {"member": "OH₂_S in HfS₂", "note": "At the charge 0 the same atoms were 1.4 eV lower as another defect, in HSE06, which isn't counted.", "HSE06": -0.94, "r²SCAN+rVV10": -1.09, "rev-vdW-DF2": -1.17}, {"member": "OH₂_Se in PtSe₂", "note": "The defect overlaps its images, so this value depends on the cell's size. In r²SCAN+rVV10 it moves by +0.12 eV from Γ to the zone's boundary. At the charge 0, r²SCAN+rVV10 has another shape or spin than HSE06, and rev-vdW-DF2 starts from that. In that shape the group has parted.", "HSE06": -0.59, "r²SCAN+rVV10": -0.75, "rev-vdW-DF2": -0.73}], "agreement": {"margin": 0.1, "all methods": {"on_each_member's_sign": {"agree": 5, "disagree": 0, "too_close_to_tell": 2}, "on_each_pair's_order": {"agree": 19, "disagree": 0, "too_close_to_tell": 2}}, "r²SCAN+rVV10 against HSE06": {"on_each_member's_sign": {"agree": 5, "disagree": 0, "too_close_to_tell": 2}, "on_each_pair's_order": {"agree": 19, "disagree": 0, "too_close_to_tell": 2}, "mean_difference": -0.29, "mean_absolute_difference_as_percent_of_the_mean_size": 39.6, "mean_absolute_difference_in_changes_between_members_as_percent_of_their_mean_size": 10.9}, "rev-vdW-DF2 against HSE06": {"on_each_member's_sign": {"agree": 5, "disagree": 0, "too_close_to_tell": 2}, "on_each_pair's_order": {"agree": 19, "disagree": 0, "too_close_to_tell": 2}, "mean_difference": -0.32, "mean_absolute_difference_as_percent_of_the_mean_size": 43.7, "mean_absolute_difference_in_changes_between_members_as_percent_of_their_mean_size": 13.8}}}, {"quantity": "the (+1/0) level, in eV above the middle of each method's own gap", "methods_and_checks": ["Plane-wave DFT, of single defects or pairs in free-standing monolayers, in cells of 72 to 252 sites at Γ, with no spin–orbit coupling. Each charge's lowest shape and spin was searched for, and charged cells are corrected to a lone defect. HSE06, r²SCAN+rVV10 and rev-vdW-DF2 are relaxed on their own lattices. The screened hybrid, whose exact exchange follows the sheet's screening, is a single point on HSE06's structure. X_Y is X on a site of Y, v a vacancy, ad an adatom and i an interstitial. The levels missed their lab check, by about 15% of the gap against 12 that were measured on substrates, and ordered those no better than chance. HSE06's type of doping was right in 24 of 26 cases. No formation energy was checked against a measurement."], "members": [{"member": "OH₂_S in MoS₂", "note": "HSE06's gap is 2.22 eV. In HSE06 at the charge 0 the group has parted, so this level includes breaking its bond. At the charge +1, r²SCAN+rVV10 has another shape or spin than HSE06, and rev-vdW-DF2 starts from that. In that shape the group has parted. At the charge +1 the same atoms were 0.2 eV lower as another defect, in HSE06, which isn't counted. At the charge 0 the same atoms were 1.7 eV lower as another defect, in HSE06, which isn't counted.", "HSE06": -0.38, "screened hybrid": -0.38, "r²SCAN+rVV10": -0.41, "rev-vdW-DF2": -0.54}, {"member": "OH₂_Se in WSe₂", "note": "HSE06's gap is 2.08 eV. At the charge 0 the same atoms were 1.8 eV lower as another defect, in HSE06, which isn't counted.", "HSE06": -0.63, "screened hybrid": -0.55, "r²SCAN+rVV10": -0.58, "rev-vdW-DF2": -0.69}, {"member": "OH₂_Se in MoSe₂", "note": "HSE06's gap is 1.98 eV. At the charge 0 the same atoms were 1.6 eV lower as another defect, in HSE06, which isn't counted.", "HSE06": -0.16, "screened hybrid": -0.09, "r²SCAN+rVV10": -0.15, "rev-vdW-DF2": -0.3}, {"member": "OH₂_Te in MoTe₂", "note": "HSE06's gap is 1.57 eV. At the charge 0, r²SCAN+rVV10 has another shape or spin than HSE06, and rev-vdW-DF2 starts from that. At the charge 0 the same atoms were 1.1 eV lower as another defect, in HSE06, which isn't counted.", "HSE06": -0.05, "screened hybrid": 0.05, "r²SCAN+rVV10": -0.1, "rev-vdW-DF2": -0.26}, {"member": "OH₂_N in h-BN", "note": "Its atoms didn't stay as named."}, {"member": "OH₂_S in HfS₂", "note": "HSE06's gap is 2.18 eV. A carrier spreads over the cell at one of the two charges, so this value depends on the cell's size. In r²SCAN+rVV10 it moves by -0.07 eV from Γ to the zone's boundary. At the charge 0 the same atoms were 1.4 eV lower as another defect, in HSE06, which isn't counted. In HSE06 the charge +1 is never the lowest (negative U).", "HSE06": -0.05, "screened hybrid": -0.14, "r²SCAN+rVV10": 0.01, "rev-vdW-DF2": 0.04}, {"member": "OH₂_Se in PtSe₂", "note": "HSE06's gap is 1.98 eV. At the charge 0, r²SCAN+rVV10 has another shape or spin than HSE06, and rev-vdW-DF2 starts from that. In that shape the group has parted.", "HSE06": -0.58, "screened hybrid": -0.51, "r²SCAN+rVV10": -0.55, "rev-vdW-DF2": -0.52}], "agreement": {"margin": 0.1, "all methods": {"on_each_member's_sign": {"agree": 3, "disagree": 0, "too_close_to_tell": 3}, "on_each_pair's_order": {"agree": 10, "disagree": 1, "too_close_to_tell": 4}}, "screened hybrid against HSE06": {"on_each_member's_sign": {"agree": 3, "disagree": 0, "too_close_to_tell": 3}, "on_each_pair's_order": {"agree": 12, "disagree": 0, "too_close_to_tell": 3}, "mean_difference": 0.0383, "mean_absolute_difference_as_percent_of_the_mean_size": 22.2, "mean_absolute_difference_in_changes_between_members_as_percent_of_their_mean_size": 25.3}, "r²SCAN+rVV10 against HSE06": {"on_each_member's_sign": {"agree": 4, "disagree": 0, "too_close_to_tell": 2}, "on_each_pair's_order": {"agree": 12, "disagree": 0, "too_close_to_tell": 3}, "mean_difference": 0.0117, "mean_absolute_difference_as_percent_of_the_mean_size": 12.4, "mean_absolute_difference_in_changes_between_members_as_percent_of_their_mean_size": 17.2}, "rev-vdW-DF2 against HSE06": {"on_each_member's_sign": {"agree": 4, "disagree": 0, "too_close_to_tell": 2}, "on_each_pair's_order": {"agree": 11, "disagree": 0, "too_close_to_tell": 4}, "mean_difference": -0.07, "mean_absolute_difference_as_percent_of_the_mean_size": 38.9, "mean_absolute_difference_in_changes_between_members_as_percent_of_their_mean_size": 47.6}}}, {"quantity": "the (0/-1) level, in eV above the middle of each method's own gap", "methods_and_checks": ["Plane-wave DFT, of single defects or pairs in free-standing monolayers, in cells of 72 to 252 sites at Γ, with no spin–orbit coupling. Each charge's lowest shape and spin was searched for, and charged cells are corrected to a lone defect. HSE06, r²SCAN+rVV10 and rev-vdW-DF2 are relaxed on their own lattices. The screened hybrid, whose exact exchange follows the sheet's screening, is a single point on HSE06's structure. X_Y is X on a site of Y, v a vacancy, ad an adatom and i an interstitial. The levels missed their lab check, by about 15% of the gap against 12 that were measured on substrates, and ordered those no better than chance. HSE06's type of doping was right in 24 of 26 cases. No formation energy was checked against a measurement."], "members": [{"member": "OH₂_S in MoS₂", "note": "HSE06's gap is 2.22 eV. At the charge 0 the same atoms were 1.7 eV lower as another defect, in HSE06, which isn't counted. At the charge -1 the same atoms were 0.7 eV lower as another defect, in r²SCAN+rVV10's rough search, which isn't counted.", "HSE06": 1.36, "screened hybrid": 1.37, "rev-vdW-DF2": 1.21}, {"member": "OH₂_Se in WSe₂", "note": "HSE06's gap is 2.08 eV. The defect overlaps its images, so this value depends on the cell's size. In r²SCAN+rVV10 it moves by +0.14 eV from Γ to the zone's boundary. At the charge 0 the same atoms were 1.8 eV lower as another defect, in HSE06, which isn't counted. At the charge -1 the same atoms were 0.3 eV lower as another defect, in r²SCAN+rVV10's rough search, which isn't counted.", "HSE06": 1.12, "screened hybrid": 1.12, "r²SCAN+rVV10": 1.05, "rev-vdW-DF2": 1.01}, {"member": "OH₂_Se in MoSe₂", "note": "HSE06's gap is 1.98 eV. At the charge 0 the same atoms were 1.6 eV lower as another defect, in HSE06, which isn't counted. At the charge -1 the same atoms were 0.4 eV lower as another defect, in r²SCAN+rVV10's rough search, which isn't counted.", "HSE06": 0.98, "screened hybrid": 1.04, "r²SCAN+rVV10": 0.98, "rev-vdW-DF2": 0.97}, {"member": "OH₂_Te in MoTe₂", "note": "HSE06's gap is 1.57 eV. At the charge 0, r²SCAN+rVV10 has another shape or spin than HSE06, and rev-vdW-DF2 starts from that. At the charge 0 the same atoms were 1.1 eV lower as another defect, in HSE06, which isn't counted.", "HSE06": 0.52, "screened hybrid": 0.54, "r²SCAN+rVV10": 0.57, "rev-vdW-DF2": 0.66}, {"member": "OH₂_N in h-BN", "note": "HSE06's gap is 5.67 eV. At the charge 0, r²SCAN+rVV10 has another shape or spin than HSE06, and rev-vdW-DF2 starts from that. At the charge 0 the same atoms were 0.3 eV lower as another defect, in HSE06, which isn't counted.", "HSE06": -0.71, "screened hybrid": -0.55, "r²SCAN+rVV10": -0.81, "rev-vdW-DF2": -0.53}, {"member": "OH₂_S in HfS₂", "note": "No such level was found in or near the gap."}, {"member": "OH₂_Se in PtSe₂", "note": "HSE06's gap is 1.98 eV. At the charge 0, r²SCAN+rVV10 has another shape or spin than HSE06, and rev-vdW-DF2 starts from that. In that shape the group has parted.", "HSE06": 0.55, "screened hybrid": 0.59, "r²SCAN+rVV10": 0.57, "rev-vdW-DF2": 0.51}], "agreement": {"margin": 0.1, "all methods": {"on_each_member's_sign": {"agree": 6, "disagree": 0}, "on_each_pair's_order": {"agree": 13, "disagree": 0, "too_close_to_tell": 2}}, "screened hybrid against HSE06": {"on_each_member's_sign": {"agree": 6, "disagree": 0}, "on_each_pair's_order": {"agree": 13, "disagree": 0, "too_close_to_tell": 2}, "mean_difference": 0.0483, "mean_absolute_difference_as_percent_of_the_mean_size": 5.5, "mean_absolute_difference_in_changes_between_members_as_percent_of_their_mean_size": 7.7}, "rev-vdW-DF2 against HSE06": {"on_each_member's_sign": {"agree": 6, "disagree": 0}, "on_each_pair's_order": {"agree": 13, "disagree": 0, "too_close_to_tell": 2}, "mean_difference": 0.00167, "mean_absolute_difference_as_percent_of_the_mean_size": 12.0, "mean_absolute_difference_in_changes_between_members_as_percent_of_their_mean_size": 19.3}, "r²SCAN+rVV10 against HSE06": {"on_each_member's_sign": {"agree": 5, "disagree": 0}, "on_each_pair's_order": {"agree": 8, "disagree": 0, "too_close_to_tell": 2}, "mean_difference": -0.02, "mean_absolute_difference_as_percent_of_the_mean_size": 6.2, "mean_absolute_difference_in_changes_between_members_as_percent_of_their_mean_size": 9.5}}}]}